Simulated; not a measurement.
{"formula": "CuMg2GaS4", "space_group": "I-42m", "property": "point defect", "of": {"defect": "N on S's site"}, "method": {"name": "HSE06 supercell at one k-point, with the atoms held where r²SCAN left them after a search in PBEsol, and corrected for its size", "program": "VASP 6.6.1, with our DFT code for the band gap and the permittivities, and pydefect 0.10.1 for the correction", "known_error": "Only two deep acceptors' levels were checked, which were 0.06 and 0.13 eV deeper than measured; it binds localised holes less deeply than our study in r²SCAN, by up to 2 eV in the widest gaps."}, "notes": ["Charges from +1 to −1 were calculated, in a supercell of 48 atoms whose images lie 10.3 Å apart. There, at one mean-value k-point, away from Γ, VASP relaxed nine defect structures with PBEsol, and then, with r²SCAN, the best at each charge that the defect held. A relaxation stops, often at its first step in the second functional, once it is predicted to gain under 4 meV more in the first or 8 meV in the second, and that gain is counted. One that runs out of steps may have up to 50 meV left. The size correction (after Kumagai and Oba) uses a static permittivity of 7.5 to 7.7 by axis.", "Only the nearest neighbours are listed, so longer bonds may be left out.", "The remaining notes are on the crystal's structure and ground state.", "r²SCAN puts Cu's and Ag's filled d levels too high, so such a compound's gap is typically 0.6 to 1.1 eV too narrow, and can close."], "caution": "Some of these results are doubtful; see the notes after them.", "structure": {"cell": {"a": 5.494, "c": 10.919}, "sites": [["Cu", "2a", 0, 0, 0], ["Mg", "4d", 0, 0.5, 0.25], ["Ga", "2b", 0, 0, 0.5], ["S", "8i", 0.2464, 0.2464, 0.384]], "relaxed_in": "r²SCAN", "starting_structure": "a calculated one, made by putting other elements into a structure from the Materials Project or the Crystallography Open Database and relaxing it with the learned potential PET-OMat"}, "values": {"host_band_gap_eV": 2.96, "stable_charges": [0, -1], "further_charges_may_be_stable": true, "transition_levels": [{"charges": "0/-1", "above_valence_band_eV": 0.79, "below_conduction_band_eV": 2.16}]}, "ground_state": {"method": "r²SCAN", "program": "our DFT code", "energy_above_hull_meV_per_atom": 38, "magnetic_order": "none"}, "notes_on_the_results": {"notes": ["VASP then ran HSE06 on three of the defect's structures and on the perfect cell, with the atoms held. Those are the states that were stable in r²SCAN or might become so, and the hybrid hasn't tested any other charge. The valence-band top is the perfect cell's highest level, moved by r²SCAN's step from its k-point to the true top, and the gap of 3.0 eV is HSE06's by our DFT code.", "As the Fermi level rises through the gap, the defect's charge goes from 0 to −1. (0/−1) lies 0.79 eV above the valence-band top and 2.16 eV below the conduction-band bottom. No positive state was found to be stable in the gap (but no starting structure put a second hole into the first one's distortion).", "Counting from the valence-band top, the study from r²SCAN's energies, in the same gap, has (0/−1) at 1.04 eV. That study's energy at a charge of 0 isn't plain r²SCAN's, whose self-interaction tends to spread a carrier. The trapped hole's energy is taken from its orbital, as calculated in the same structure without that carrier.", "At a charge of −1, it has 1 Ga at 1.88 Å, 1 Cu at 2.01 Å and 2 Mg at 2.02 Å, where S had 1 Ga at 2.30 Å, 1 Cu at 2.34 Å and 2 Mg at 2.43 Å. At a charge of 0, with one unpaired electron and 60% of the atoms' spin on one Cu, it has 1 Cu at 1.91 Å, 1 Ga at 1.93 Å and 2 Mg at 2.08 Å, where S had 1 Ga at 2.30 Å, 1 Cu at 2.34 Å and 2 Mg at 2.43 Å.", "With self-interaction taken out, the study in r²SCAN traps a hole 1.04 eV from the valence-band top, at a charge of 0. Methods can differ by half an eV or more on such a carrier, even on one structure.", "HSE06 often makes so wide a gap too narrow, by a few tenths of an eV or, in the widest, by over 2 eV, so levels may lie further from one edge or both than is given, and one just inside the true gap may be missed."]}, "run_times": {"this_property": ["Our DFT code, r²SCAN single point (8 atoms, 75 k-points): 9 s on 4 vCPUs (Intel Xeon Platinum 8124M).", "Our DFT code, HSE06 single point with band energies (8 atoms, 75 k-points, bands at 2 k-points): 36 s on 16 vCPUs (AMD EPYC).", "Our DFT code, r²SCAN single point with band energies (8 atoms, 147 k-points, bands at 4 k-points): 6 s on 4 vCPUs (Intel Xeon 6975P-C).", "Our DFT code, r²SCAN DFPT Γ-point phonons, permittivity and Born charges with their ground state (8 atoms, 5×5×5 k-mesh, further k-points of its own for the field's response): 28 s on 16 vCPUs (AMD EPYC).", "pydefect, finite-size charge corrections, 17 runs: 2 to 4 s each on 4 vCPUs, summing to 48 s.", "Its runs, timed or not, include those on the perfect crystal, and the semilocal search for the defect's structures."]}}